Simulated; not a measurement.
{"formula": "Cs2Cu2AuBr6", "space_group": "C2/m", "property": "relaxed structure and formation energy", "method": {"name": "r²SCAN+rVV10", "program": "dft"}, "notes": ["DFT took every step of the relaxation. No distortion of lower symmetry was looked for, except any that an order of spins or orbitals brings, so the crystal may be unstable against one.", "The values with spin–orbit coupling rest on a further run, with no atom moved. All the others leave it out.", "The hull is built from a list of measured and predicted phases of these elements, in the same method. Most of those were relaxed by a learned potential and then loosely by DFT, which in a few left the potential's cell as it was.", "In our tests the cohesive energies of 22 transition metals missed by 0.4 eV per atom on average, and a compound carries its elements' errors in proportion.", "The states at the Fermi level are averaged over about 0.1 eV.", "A label such as Br1 counts that element's sites, in the structure's order.", "The formation energy is relative to bcc Cs, fcc Cu, fcc Au and solid Br₂.", "Our list of phases has no other structure of this formula, so none was compared.", "r²SCAN binds monovalent Cu in halides too weakly against divalent Cu and the metal, by 0.3 to 0.5 eV for each Cu atom in our tests against measurement. So it makes the real CuCl, CuBr and CuI unstable, and halides with less Cu too stable."], "caution": "Some of these results are doubtful; see the notes after them.", "structure": {"cell": {"a": 14.069, "b": 7.344, "c": 7.311, "beta": 114.79}, "sites": [["Cs", "4i", 0.2247, 0, 0.7134], ["Cu", "4i", 0.4369, 0, 0.3086], ["Au", "2a", 0, 0, 0], ["Br", "4i", 0.2593, 0, 0.2303], ["Br", "8j", 0.0339, 0.2487, 0.2757]], "relaxed_in": "r²SCAN+rVV10", "before_relaxation": {"source": "a calculated one from the Alexandria database", "space_group": "C2/m", "cell": {"a": 14.768, "b": 7.456, "c": 7.304, "beta": 108.19}, "sites": [["Cs", "4i", 0.2135, 0, 0.7037], ["Cu", "4i", 0.4522, 0, 0.3022], ["Au", "2a", 0, 0, 0], ["Br", "4i", 0.2865, 0, 0.2387], ["Br", "8j", 0.0467, 0.2468, 0.2727]]}}, "values": {"formation_energy_eV_per_atom": -0.93, "energy_above_hull_meV_per_atom": 85, "cohesive_energy_eV_per_atom": 2.98, "band_gap_eV": 0.0, "states_at_fermi_level_per_eV_per_atom": 0.2, "unenhanced_sommerfeld_coefficient_mJ_per_K2_per_mol_of_atoms": 0.47, "density_g_per_cm3": 5.18, "volume_Å3_per_atom": 31.18, "magnetic_order": "none", "formation_energy_with_spin_orbit_eV_per_atom": -0.923, "band_gap_with_spin_orbit_eV": 0.0, "states_at_fermi_level_with_spin_orbit_per_eV_per_atom": 0.2, "dimensions_of_bonding": 3, "is_polar": false, "nearest_neighbours_Å": {"Cu–Br": 2.32, "Au–Br": 2.61, "Cs–Br": 3.6}, "neighbours": {"Cs": "10 Br at 3.60 to 4.10 Å and 1 Cu at 4.12 Å", "Cu": "3 Br (1 at 2.32 and 2 at 2.37 Å) and 1 Cu at 2.61 Å [CuBr₃, with angles of 102 and 126°]", "Au": "6 Br (4 at 2.61 and 2 at 3.32 Å) [AuBr₄ square]", "Br1": "1 Cu at 2.32 Å, 1 Au at 3.32 Å and 4 Cs (1 at 3.60, 2 at 3.69 and 1 at 3.76 Å)", "Br2": "1 Cu at 2.37 Å, 1 Au at 2.61 Å (Cu–Br–Au 134°) and 3 Cs (1 at 3.69, 1 at 3.84 and 1 at 4.10 Å)"}, "lowest_mixture_of_other_formulas": [{"formula": "CsCuBr3", "space_group": "I4/mmm", "share_of_atoms": 0.909, "formation_energy_eV_per_atom": -1.117, "structure_is_by_analogy": true}, {"formula": "Au", "share_of_atoms": 0.091}], "energy_above_that_mixture_meV_per_atom": 85}, "notes_on_the_results": {"notes": ["Through its 3 Br, Cu shares corners with 3 Au. Through its 6 Br, Au shares corners with 6 Cu. That count leaves out Cs.", "Started from a learned potential's guess instead, DFT relaxes the crystal into another form, which isn't clearly lower.", "No lower state came from starting with parallel or opposed spins.", "Its Fermi level lies about 0.6 eV below a gap of about 0.3 eV, with 1 hole between them for every 11 atoms."], "on_the_method": {"known_error": "On compounds with a large volume per atom in our tests, it missed measured formation enthalpies by 0.06 eV per atom and volumes by 1.7% on average. Its competing phases and elements may have used any of our builds. Put on one zero, their energies agreed within 0.13 meV per atom in nine of ten, but about one magnetic run in fifty ended in another state."}}, "run_times": {"relaxation_and_ground_state": ["The learned potential PET-MAD, first guess at the structure, which DFT may not use (11 atoms): 13 s on 4 vCPUs (AMD EPYC).", "r²SCAN+rVV10 single point, 10 runs (11 atoms): from 13 s (60 k-points, light settings) to 35 s (30 k-points, spin-polarised) on 4 vCPUs (Intel Xeon), summing to 3.4 min.", "r²SCAN+rVV10 single point, 29 runs: from 9 s (11 atoms, 60 k-points, spin-polarised, light settings) to 1.9 min (22 atoms, 150 k-points, spin-polarised) on 16 vCPUs, summing to 9.8 min.", "r²SCAN+rVV10 relaxation, 5 runs (11 atoms): from 7 s (48 k-points, 2 steps) to 32 s (120 k-points, spin-polarised, 6 steps) on 16 vCPUs (Intel Xeon), summing to 1.8 min.", "r²SCAN+rVV10 single point with band energies (11 atoms, 135 k-points, bands at 196 k-points): 27 s on 16 vCPUs (Intel Xeon).", "r²SCAN+rVV10 single point with density of states (11 atoms, 60 k-points, 480-point k-mesh for the density of states): 14 s on 16 vCPUs (Intel Xeon).", "r²SCAN+rVV10+SOC single point with density of states (11 atoms, 60 k-points, 480-point k-mesh for the density of states): 51 s on 16 vCPUs (Intel Xeon).", "Together these used 3.8 vCPU-hours."]}}